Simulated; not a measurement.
{"material": "amorphous Ta₀.₇La₀.₃O₁.₆N₀.₄ on 4H-SiC", "family": "amorphous insulators on GaN and silicon carbide", "design": {"channel": "4H-SiC", "host": "Ta", "guest": "La", "share": 0.3, "nitrogen": 0.2}, "what": "band alignment of amorphous Ta₀.₇La₀.₃O₁.₆N₀.₄ on 4H-SiC(0001)", "method": "The line-up is the mean of 10 stacks in r²SCAN, and the insulator's edges are the median of 6 vibrating cells in dielectric-dependent PBE0. All were quenched with the learned potential PET-MAD. The channel's edges are HSE06's, with spin–orbit coupling. The code is our DFT code, but for the channel's lattice and spin–orbit shift and the permittivity, which are VASP's. The interfaces are abrupt, with no interlayer. A stack has a gap if r²SCAN gives it over 0.3 eV at its one k-point. The others are averaged in, and the barriers are unsound if they are the majority. The optical permittivity is from r²SCAN in VASP.", "check_against_measurements": {"summary": "Barriers for holes were compared with 18 photoemission values from three groups, mostly of simple oxides on GaN. A change of insulator within one group's values was 0.63 eV off, against 1.03 eV for predicting no change, but among the metal oxides alone it was hardly better than predicting no change. Barriers for electrons failed the same check (1.6 eV off, no better than no change), and oxynitrides, the interface's own dipole and the other properties are unchecked.", "properties": {"barrier for holes": {"bar": "missed, with an error in a change of 0.63 eV, where 0.5 was allowed and predicting no change gives 1.03", "least_change_taken_as_resolved": "0.65 eV"}}, "failed": {"barrier for electrons": "an error in a change of 1.63 eV, against a bar of 0.50 and 1.60 for predicting no change"}}, "known_limit": "Against 12 measured cases on GaN and SiC, ten of this method's conduction edges were within about 0.8 eV, as often high as low. MgO's was about 3 eV too low, and that of an oxide of Al and Ti 1.5 eV too high. So a change in the barrier for electrons between insulators was no better than predicting none.", "caveats": ["By our own rule, a cell is partly crystallised if its cations' strongest Bragg peak is over half a perfect crystal's. Glassy ones have 0.15 to 0.4 of it, and some lie between.", "The hybrid's gaps of these glasses can miss those of real films by about 2 eV either way. Silica's is 9.9 eV against a measured 8.9 (Afanas'ev and Stesmans, 2000), and MgO's barriers on GaN are 2.3 eV for holes and 0.1 for electrons, against a measured 1.2 and 2.8 (Supardan and colleagues, 2019)."], "percent_of_stacks_with_a_gap": 100.0, "channel_gap_ev": 3.137, "values": {"electron_barrier_ev": -0.02, "hole_barrier_ev": 1.132, "insulator_gap_ev": 4.25, "density_g_cm3": 7.345, "optical_permittivity": 4.604}, "standard_errors_of_sampling": {"electron_barrier_ev": 0.099, "hole_barrier_ev": 0.078, "insulator_gap_ev": 0.071, "density_g_cm3": 0.094, "optical_permittivity": 0.05}, "partly_crystallised_but_counted_with_the_rest": {"stacks": "0 of 10", "cells_of_the_glass": "0 of 6"}, "definitions": "The barrier for holes is the channel's valence edge less the insulator's, and that for electrons is the insulator's conduction edge less the channel's. By our own rule, the glass's valence edge passes over one filled level for every 20 anions, which in oxides usually puts it 0.2 to 0.7 eV under the highest, and with nitrogen can put it further. Its conduction edge passes over up to as many empty levels that are spread over fewer than ten atoms.", "run_times": ["r²SCAN and HSE06 on the channel's crystal in our DFT code (8 atoms): 8 s on 16 vCPUs (Intel Xeon).", "melt, quench and vibrations of the glass with PET-MAD, 6 runs (99 atoms): 1,516 to 1,708 s each on 4 vCPUs (AMD EPYC).", "r²SCAN relaxation of the glass in our DFT code, 6 runs (99 atoms): 224 to 492 s each on 16 vCPUs (AMD EPYC, Intel Xeon).", "levels of the glass in our DFT code, once with HSE06 and twice with dielectric-dependent PBE0, 6 runs (99 atoms): 242 to 679 s each on 16 vCPUs (AMD EPYC, Intel Xeon).", "melt and quench of the insulator on the channel with PET-MAD, 10 runs (269 atoms): 747 to 1,552 s each on 16 vCPUs (AMD EPYC, Intel Xeon).", "r²SCAN relaxation of the stack in our DFT code, 10 runs (365 atoms): 240 to 671 s each on 16 vCPUs (AMD EPYC, Intel Xeon)."]}